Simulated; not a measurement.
{"formula": "NbPd6Al", "space_group": "P4/mmm", "property": "Bader charges", "method": {"name": "r²SCAN, with Bader's analysis of the density", "program": "our DFT code", "known_error": "In our tests on over 100 crystals, our DFT code's and VASP's mean charges of an element differed by 0.01 e in the median, and by about 0.3 e at most, in perchlorates, where our DFT code's match a calculation with all the electrons."}, "notes": ["Sites are numbered by element in the order of the structure's list, and are given only where an element's atoms differ by 0.05 e or more.", "A Bader charge is not an oxidation state: in a salt it's usually smaller, and in an alloy it also counts how the atoms share the space.", "Our own script averages the atoms' charges, and gives any maximum of the density on a bond between two like atoms of a non-metal or metalloid to those atoms.", "Electrons between the atoms, as in an electride, count as an atom's unless the density has a maximum there."], "values": {"mean_charges_e": {"Nb": 1.54, "Pd": -0.52, "Al": 1.61}, "charges_of_unlike_sites_e": {"Pd1": -0.47, "Pd2": -0.6, "Pd3": -0.52}, "mean_basin_volumes_Å3": {"Nb": 12.5, "Pd": 16.4, "Al": 8.1}}, "structure": {"cell": {"a": 3.908, "c": 7.795}, "sites": [["Nb", "1a", 0, 0, 0], ["Pd", "1c", 0.5, 0.5, 0], ["Pd", "1d", 0.5, 0.5, 0.5], ["Pd", "4i", 0, 0.5, 0.2495], ["Al", "1b", 0, 0, 0.5]], "relaxed_in": "r²SCAN", "starting_structure": "a calculated one from the Alexandria database"}, "ground_state": {"method": "r²SCAN", "program": "our DFT code", "energy_above_hull_meV_per_atom": 0, "magnetic_order": "none"}, "run_times": {"this_property": ["Our DFT code, r²SCAN single point with Bader charges (8 atoms, 810 k-points): 20 s on 4 vCPUs (AMD EPYC)."]}}